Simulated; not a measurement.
{"formula": "Cs6O2BrCl", "space_group": "R3", "property": "band gap", "method": {"name": "HSE06, without phonons or spin–orbit coupling, but for the values that name the coupling", "program": "dft", "known_error": "In our tests on 150 semiconductors to which it gave 1 to 4 eV, HSE06 missed the measured gap by 0.3 eV on average, and was up to about 1 eV too narrow in ionic ones."}, "structure": {"cell": {"a": 8.116, "c": 18.882}, "sites": [["Cs", "9b", 0.0046, 0.4283, 0], ["Cs", "9b", 0.0071, 0.5631, 0.501], ["O", "3a", 0, 0, 0.2404], ["O", "3a", 0, 0, 0.7389], ["Br", "3a", 0, 0, 0.4978], ["Cl", "3a", 0, 0, 0.9925]], "relaxed_in": "r²SCAN+rVV10", "starting_structure": "a calculated one from the Alexandria database"}, "values": {"band_gap_eV": 1.85, "gap_type": "direct", "valence_top_at": "Γ", "conduction_bottom_at": "Γ", "least_direct_gap_eV": 1.85, "band_gap_with_spin_orbit_eV": 1.85}, "ground_state": {"method": "r²SCAN+rVV10", "program": "dft", "energy_above_hull_meV_per_atom": 73, "band_gap_eV": 1.01, "magnetic_order": "none"}, "notes_on_the_results": {"notes": ["Spin–orbit coupling doesn't change the gap in r²SCAN on this structure, and so is taken not to change HSE06's."]}, "run_times": {"this_property": ["HSE06 single point with band energies (10 atoms, 50 k-points, bands at 2 k-points): 28 s on 16 vCPUs (Intel Xeon).", "r²SCAN single point, 2 runs (10 atoms): 12 s (3×3×3 k-mesh) and 24 s (5×5×5 k-mesh) on 4 vCPUs (Intel Xeon).", "r²SCAN single point with band energies, 2 runs (10 atoms, 3×3×3 k-mesh): 12 s (bands at 3 k-points) and 30 s (bands at 46 k-points) on 4 vCPUs (Intel Xeon).", "r²SCAN+SOC single point with band energies (10 atoms, 3×3×3 k-mesh, with a search for the band edges over many further k-points): 28 s on 16 vCPUs (Intel Xeon).", "Together these used 20 vCPU-minutes.", "Of these, the runs added for a study of the band edges with spin–orbit coupling (methods run: r²SCAN, r²SCAN+SOC) used 13 vCPU-minutes.", "A calculation may also rest on runs that weren't added for it."]}}